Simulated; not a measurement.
{"what": "The passage of one Na atom through monolayer 1H-TaS₂ with O in place of one S of the upper face.", "series": ["Metals through monolayer 1H-TaS₂ with O in place of one S of the upper face (the metal changes)", "Na through openings in monolayer 1H-TaS₂ (the opening changes)", "Na through sheets with O in place of one chalcogen of the upper face (the sheet changes)"], "method": "Plane-wave PAW DFT in our DFT code, with a smooth cutoff about 540 eV, Gaussian smearing of 0.1 eV, a dipole correction and a search for lower electronic states at each minimum and top. Structures, and every value that names no other method, are from rev-vdW-DF2 on a shifted 2×2 k-mesh, at its own lattice constant. The values of r²SCAN+rVV10, RPBE are single points at those structures, and not their own minima or saddles. RPBE has no dispersion. In our tests r²SCAN+rVV10 made cells of this sheet magnetic with no guest, which is probably false and makes that method's values noisy. Each value under energies includes the change that rev-vdW-DF2 gave on a shifted 4×4 k-mesh. The periodic cell is neutral, with one guest, and the sheet free-standing, with no substrate, metal film or field. Energies are static, with no zero-point or thermal terms, and with collinear spin and no spin–orbit coupling.", "search": "The learned potential PET-MAD-S 1.6 proposed the structures: it dropped the atom on up to ten spots of each face (or of one, where they're alike) and put it at 16 random places in the sheet, all within 2.5 Å of the defect's middle, and relaxed 11 ways through, of which 2 had their minima relaxed in DFT. The minima and tops given here were then relaxed in rev-vdW-DF2, with every atom free and the cell fixed, the tops by a climbing elastic band. The atom was also dropped into the widest channel in rev-vdW-DF2 itself. The path is the lowest over all those hops, which may be joined through copies by symmetry. Hops that looked far lower than the highest weren't climbed. No path was tried on which the atom stays behind in place of one of the sheet's, so a lower route may exist.", "lab_check": "The barriers are unchecked, as we found no measured one for a metal's passage through a known opening. Against related measurements, mostly on supported sheets or bulk crystals, r²SCAN+rVV10 missed two of our marks. Taking a top under the free atom's energy plus 0.3 eV as passable, it gave 4 of 5 reported outcomes (3 of them inferred with DFT's help), but not the only one that was blocked, Au at bilayer silica. For K on graphene it gave a binding 46% (0.46 eV) stronger, and a height just over 7% lower, than those on graphite, against marks of 25% and 7%. It met our marks on 6 bond lengths in graphene's holes (1.2% off on average; 4 are EXAFS fits of N-doped carbon powders) and on adatoms' sites and magnetism (5 of 6 right, but not Co's site).", "known_errors": "The search can miss a lower path or minimum. A second one, with other random starts and twice the effort, moved 5 of 58 random cases' barriers by over 0.1 eV: one down by 0.4 eV (53%), and four up by 8 to 14%. Another learned potential led DFT to a barrier over 0.1 eV lower in 2 of 27 (by 4 to 5%), and to such a deeper minimum in 1 of 28 (by 7% of its binding). Cells about twice as large moved 10 barriers by 0.05 eV on average (1.5% of their mean, but 45% of the smallest), and their binding energies by up to 7%, though the cases that depend most on the k-mesh weren't among them. In 4 cases VASP, on the same structures, differed by up to 0.02 eV in the barrier (at most 8%) and up to 0.13 eV in the binding energy (29% of that one).", "definitions": "A minimum counts if the guest has pulled none of the sheet's atoms from its place and lies within 3.3 Å of the defect's axis, or else only where no other was found. A landing is the lowest such one that an atom dropped from that side relaxed into, which can lie within the sheet, or at which the proposed paths stopped at over 2.1 Å from the middle on that side, if the way from there has the same top. A barrier is the path's top over that landing, so it leaves out the energy to get away again afterwards. The binding energy is the free atom's and the empty sheet's, less that of the deepest minimum that counts, which needn't lie on the path. A height is over the sheet's middle plane, as that lies about the atom. The solid metal is bcc Na.", "empty_sheet": {"cell": "Ta16O1S31", "unstrained_lattice_constant_A": 3.325, "faces_are_alike": false, "widest_straight_channel_radius_to_the_nuclei_A": 1.86, "cell_moment_muB": {"rev-vdW-DF2": 0.0, "r²SCAN+rVV10": 0.16, "RPBE": 0.0}, "work_function_of_the_upper_face_eV": 6.12, "about": "This is the lowest form that was found from starts near the plain cut. One whose atoms have hopped to other sites could be lower.", "largest_move_as_the_opening_relaxed_A": 0.2}, "free_atom_moment_muB": {"rev-vdW-DF2": 1.0, "r²SCAN+rVV10": 1.0, "RPBE": 1.0}, "energies": {"barrier_from_above_eV": {"rev-vdW-DF2": 5.09, "r²SCAN+rVV10": 5.29, "RPBE": 4.67}, "barrier_from_below_eV": {"rev-vdW-DF2": 4.95, "r²SCAN+rVV10": 5.15, "RPBE": 4.56}, "binding_energy_eV": {"rev-vdW-DF2": 3.19, "r²SCAN+rVV10": 3.36, "RPBE": 2.88}, "top_over_the_free_atom_eV": {"rev-vdW-DF2": 1.9, "r²SCAN+rVV10": 1.93, "RPBE": 1.8}, "deepest_minimum_over_the_solid_metal_eV": {"rev-vdW-DF2": -2.18}, "top_over_the_solid_metal_eV": {"rev-vdW-DF2": 2.92}, "deepest_minimum_over_an_adatom_on_the_perfect_sheet_eV": {"rev-vdW-DF2": -0.17, "r²SCAN+rVV10": -0.27, "RPBE": -0.18}, "top_over_an_adatom_on_the_perfect_sheet_eV": {"rev-vdW-DF2": 4.92, "r²SCAN+rVV10": 5.02, "RPBE": 4.49}}, "agreement": {"barrier_from_above": "The 3 functionals span 0.62 eV (12% of rev-vdW-DF2's value), and agree on the sign.", "binding_energy": "The 3 functionals span 0.48 eV (15% of rev-vdW-DF2's value), and agree on the sign.", "top_over_the_free_atom": "The 3 functionals span 0.13 eV (7% of rev-vdW-DF2's value), and agree on the sign."}, "rates": {"about": "log₁₀ of the passages a second of an atom at the upper landing, by Arrhenius's law with an assumed, and not calculated, attempt frequency of 10¹³ per second. It leaves out getting away on the far side, and the atom's leaving by easier ways.", "at_100_C": {"rev-vdW-DF2": -55.7, "r²SCAN+rVV10": -58.4, "RPBE": -50.1, "spread_in_decades": 8.4}, "at_400_C": {"rev-vdW-DF2": -25.1, "r²SCAN+rVV10": -26.6, "RPBE": -22.0, "spread_in_decades": 4.6}}, "landing_from_above": {"height_A": 3.12, "nearest_neighbours_A": {"O": [2.26], "S": [2.87, 2.88], "Ta": [3.52, 3.53]}, "guest_hirshfeld_moment_muB": 0.0, "guest_bader_charge_e": 0.9, "largest_move_of_a_sheet_atom_A": 0.07, "cell_moment_muB": {"rev-vdW-DF2": 0.0, "r²SCAN+rVV10": 1.09, "RPBE": 0.0}, "work_function_of_the_upper_face_eV": 5.17}, "landing_from_below": {"height_A": -3.53, "nearest_neighbours_A": {"S": [2.73, 2.76, 2.77]}, "guest_hirshfeld_moment_muB": 0.0, "guest_bader_charge_e": 0.89, "largest_move_of_a_sheet_atom_A": 0.06, "cell_moment_muB": {"rev-vdW-DF2": 0.0, "r²SCAN+rVV10": 0.81, "RPBE": 0.0}, "work_function_of_the_upper_face_eV": 6.07}, "top_of_the_path": {"height_A": -0.67, "nearest_neighbours_A": {"O": [2.29], "S": [2.52, 2.56, 2.74], "Ta": [3.15, 3.16, 3.18, 3.53]}, "guest_hirshfeld_moment_muB": 0.0, "guest_bader_charge_e": 0.82, "sheet_bonds_opened": ["S–Ta from 2.51 to 3.35 Å", "O–Ta from 2.07 to 4.16 Å", "S–Ta from 2.51 to 4.57 Å", "S–Ta from 2.50 to 5.31 Å", "S–Ta from 2.50 to 4.69 Å", "S–Ta from 2.46 to 4.73 Å"], "sheet_bonds_made": ["S–Ta from 4.06 to 2.55 Å", "S–Ta from 5.28 to 2.61 Å"], "largest_move_of_a_sheet_atom_A": 3.0, "cell_moment_muB": {"rev-vdW-DF2": 0.0, "r²SCAN+rVV10": 0.84, "RPBE": 0.0}, "work_function_of_the_upper_face_eV": 5.74, "energy_of_bending_the_sheet_alone_eV": 4.87}, "path": {"about": "From above to below, in rev-vdW-DF2, without the finer mesh. Energies count from the landing from above, and the images' include the smearing's entropy.", "steps": [{"minimum_eV": 0.0, "height_A": 3.12, "nearest_neighbours_A": {"O": [2.26], "S": [2.87, 2.88], "Ta": [3.52, 3.53]}}, {"hop": "climbed", "top_eV": 5.14, "images_height_A": [3.12, 3.09, 2.75, 0.69, -0.67, -3.2, -3.49, -3.52, -3.53], "images_eV": [0.0, 2.26, 4.17, 5.01, 5.16, 4.54, 4.29, 1.78, 0.15], "images_cell_moment_muB": [0, 0, 0, 0, 0, 0, 0, 0, 0]}, {"minimum_eV": 0.15, "height_A": -3.53, "nearest_neighbours_A": {"S": [2.76, 2.77, 2.79], "Ta": [3.55]}}, {"hop": "climbed", "top_eV": 0.21, "images_height_A": [-3.53, -3.55, -3.57, -3.59, -3.6, -3.59, -3.57, -3.55, -3.53], "images_eV": [0.15, 0.16, 0.19, 0.21, 0.22, 0.21, 0.19, 0.17, 0.16], "images_cell_moment_muB": [0, 0, 0, 0, 0, 0, 0, 0, 0]}, {"minimum_eV": 0.15, "height_A": -3.53, "nearest_neighbours_A": {"S": [2.74, 2.75, 2.76]}}, {"hop": "not climbed, as it looked far lower than the highest"}, {"minimum_eV": 0.15, "height_A": -3.57, "nearest_neighbours_A": {"S": [2.75, 2.77, 2.77], "Ta": [3.6]}}, {"hop": "not climbed, as it looked far lower than the highest"}, {"minimum_eV": 0.15, "height_A": -3.53, "nearest_neighbours_A": {"S": [2.73, 2.76, 2.77]}}], "crosses_this_far_from_the_axis_A": 1.5, "higher_paths_tops_eV": [5.48]}, "structures": {"about": "Cartesian positions in Å, from rev-vdW-DF2, of the guest and of 24 of the sheet's atoms about its way.", "cell": [[13.302, 0.0, 0.0], [-6.651, 11.52, 0.0], [0.0, 0.0, 17.0]], "empty": ["Ta -1.56 0.92 -0.04", "O 0.02 -0.03 0.97", "S 0.00 0.00 -1.77", "S -1.64 2.83 1.54", "S -1.69 2.88 -1.56", "Ta 1.69 -4.79 0.03", "Ta -0.03 -1.82 -0.04", "S 1.62 -2.82 1.55", "S 1.64 -2.88 -1.55", "Ta 1.55 0.95 -0.03", "S 3.25 0.01 1.54", "S 3.32 0.02 -1.54", "Ta 0.03 3.80 -0.02", "S 1.65 2.83 1.56", "S 1.69 2.87 -1.58", "Ta 3.33 -1.94 -0.01", "Ta 5.00 0.95 0.03", "Ta 3.31 3.86 0.02", "S 4.96 2.87 1.59", "S -3.26 0.00 1.53", "S -3.33 0.02 -1.54", "Ta -3.29 -1.94 -0.02", "S -1.62 -2.84 1.56", "S -1.64 -2.90 -1.58"], "landing_from_above": ["Na 0.85 -0.48 3.05", "Ta -1.56 0.90 -0.05", "O 0.02 -0.01 1.00", "S -0.01 0.00 -1.78", "S -1.64 2.82 1.54", "S -1.69 2.88 -1.55", "Ta 1.69 -4.80 0.03", "Ta -0.02 -1.83 -0.10", "S 1.62 -2.81 1.54", "S 1.65 -2.90 -1.56", "Ta 1.57 0.93 -0.10", "S 3.24 0.00 1.53", "S 3.34 0.02 -1.56", "Ta 0.02 3.81 -0.02", "S 1.63 2.80 1.55", "S 1.69 2.89 -1.59", "Ta 3.34 -1.93 -0.03", "Ta 5.01 0.94 0.03", "Ta 3.30 3.86 0.03", "S 4.96 2.87 1.60", "S -3.26 0.01 1.54", "S -3.34 0.03 -1.54", "Ta -3.30 -1.93 -0.02", "S -1.61 -2.81 1.55", "S -1.65 -2.90 -1.59"], "landing_from_below": ["Na -0.04 2.10 -3.56", "Ta -1.59 0.86 -0.02", "O 0.03 0.00 0.95", "S 0.00 -0.01 -1.78", "S -1.64 2.82 1.51", "S -1.69 2.88 -1.52", "Ta 1.67 -4.83 0.03", "Ta -0.04 -1.85 -0.05", "S 1.62 -2.82 1.52", "S 1.65 -2.89 -1.54", "Ta 1.58 0.90 -0.03", "S 3.26 0.01 1.55", "S 3.32 0.02 -1.56", "Ta 0.03 3.85 0.01", "S 1.66 2.81 1.54", "S 1.70 2.87 -1.56", "Ta 3.34 -1.91 -0.01", "Ta 5.00 0.92 0.03", "Ta 3.31 3.89 0.03", "S 4.98 2.87 1.57", "S -3.28 0.01 1.55", "S -3.34 0.03 -1.57", "Ta -3.28 -1.91 -0.02", "S -1.63 -2.84 1.55", "S -1.65 -2.91 -1.59"], "top_of_the_path": ["Na 1.51 0.14 -1.00", "Ta -1.73 0.94 0.16", "O -0.22 -0.25 0.46", "S -0.12 1.04 -2.77", "S -1.83 2.64 2.01", "S -1.84 2.97 -1.20", "Ta 1.64 -4.88 0.27", "Ta -0.03 -2.17 0.49", "S 1.74 -2.92 1.88", "S 1.61 -2.80 -1.25", "Ta 0.59 3.03 -1.98", "S 3.24 -0.05 1.44", "S 3.82 -0.37 -1.85", "Ta -0.39 3.93 0.66", "S 1.58 2.62 0.18", "S 2.56 3.44 -3.00", "Ta 3.50 -2.01 0.17", "Ta 4.98 0.71 -0.13", "Ta 3.54 3.92 -0.62", "S 4.76 2.78 1.28", "S -3.26 -0.10 1.76", "S -3.24 -0.06 -1.39", "Ta -3.31 -2.00 0.20", "S -1.74 -3.06 1.87", "S -1.55 -2.83 -1.30"]}, "run_times": ["relaxation with rev-vdW-DF2 in our DFT code (3 atoms): 9 s on 8 vCPUs (AMD EPYC).", "starting structures, relaxed by the learned potential PET-MAD-S 1.6 (48 atoms): 43 s on 4 vCPUs (AMD EPYC).", "rev-vdW-DF2 relaxations in our DFT code, with searches for lower electronic states, 15 runs (48 to 49 atoms): 152 to 689 s each on 16 vCPUs (AMD EPYC, AMD EPYC 9755, Intel Xeon).", "a search for resting places and paths, by the learned potential PET-MAD-S 1.6 (49 atoms): 787 s on 8 vCPUs (AMD EPYC).", "rev-vdW-DF2 climbing elastic band in our DFT code, with a search for lower electronic states at its top, 3 runs (49 atoms): 794 to 1,129 s each on 16 vCPUs (Intel Xeon).", "single points in our DFT code, with searches for lower electronic states, by rev-vdW-DF2, r²SCAN+rVV10, RPBE, 5 runs (1 to 49 atoms): 44 to 5,665 s each on 16 vCPUs (AMD EPYC, AMD EPYC 9755, Intel Xeon).", "single points in our DFT code, with searches for lower electronic states, by rev-vdW-DF2 (48 atoms): 299 s on 16 vCPUs (AMD EPYC).", "rev-vdW-DF2 relaxation of the solid metal in our DFT code (1 atoms): 10 s on 8 vCPUs (AMD EPYC)."]}